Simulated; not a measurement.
{"formula": "Sr3Al2As4", "space_group": "C2/c", "property": "surface energy and band edges", "of": {"face": "(1 1 0)", "termination": "Sr, with As at 0.43 Å beneath it as cut"}, "method": {"name": "r²SCAN+rVV10 on a slab, with HSE06 for the band edges that are marked so", "program": "dft", "known_error": "In our tests on ten faces, ionisation energies were on average 0.4 eV off in HSE06 and 0.8 in r²SCAN, and up to 1.1 and 1.7 too low (MgO), and seven faces' affinities 0.3 and 0.4 eV off on average, and up to 0.9 and 1.2; the surface energy is untested."}, "notes": ["The cut parts a slightly buckled plane of atoms, and a face that ends in the whole plane can have very different values.", "The cut breaks 10.3 Sr–As (3.10 to 3.19 Å) and 3.4 Al–As (2.50 Å) bonds per nm², for the two new faces together.", "The slab is bare and stoichiometric. A learned potential (PET-OMat) chose its cut and starting positions, from which r²SCAN+rVV10 relaxed it, with its middle held. A reconstruction may have been missed.", "The remaining notes are on the crystal's structure and ground state.", "The gap in r²SCAN+rVV10 is typically 20 to 30% too narrow, by our tests."], "values": {"surface_energy_J_per_m2": 0.88, "ionisation_energy_eV": 3.27, "electron_affinity_eV": 1.79, "ionisation_energy_hse06_eV": 3.4, "electron_affinity_hse06_eV": 1.62, "gap_at_face_eV": 1.48, "tensile_surface_stress_averaged_over_directions_N_per_m": 0.4, "outer_atoms_move_out_from_slab_middle_A": {"Sr": -0.18}}, "structure": {"cell": {"a": 13.5, "b": 10.442, "c": 6.806, "beta": 90.48}, "sites": [["Sr", "4e", 0, 0.0982, 0.25], ["Sr", "8f", 0.1221, 0.3704, 0.5381], ["Al", "8f", 0.205, 0.1234, 0.9189], ["As", "8f", 0.116, 0.3245, 0.0245], ["As", "8f", 0.159, 0.0822, 0.5741]], "relaxed_in": "r²SCAN+rVV10", "starting_structure": "a calculated one from the Materials Project", "slab": {"atoms": 54, "thickness_A": 24.8, "surface_cell": {"a": 6.81, "b": 8.53, "gamma": 89.6}}}, "ground_state": {"method": "r²SCAN+rVV10", "program": "dft", "energy_above_hull_meV_per_atom": 0, "magnetic_order": "none"}, "notes_on_the_results": {"notes": ["Another cut of this face gives 0.85 J/m²."]}, "run_times": {"this_property": ["The learned potential PET-OMat, first guess at the structure, which DFT may not use (18 atoms): 15 s on 4 vCPUs (AMD EPYC).", "The learned potential PET-OMat, screening and relaxations of candidate slabs, 3 runs (at most 128 atoms): from 57 s (1 face) to 7.9 min (14 faces) on 16 vCPUs (Intel Xeon), summing to 10 min.", "r²SCAN+rVV10 relaxation in a fixed cell, 8 runs (cell with vacuum): from 22 s (36 atoms, 6 k-points, 5 steps) to 2.2 min (108 atoms, 4 k-points, 5 steps) on 16 vCPUs, summing to 8.5 min.", "r²SCAN+rVV10 single point, 2 runs: 3 s (36 atoms, 24 k-points) and 4 s (72 atoms, 4 k-points, cell with vacuum) on one H100 GPU.", "r²SCAN+rVV10 single point, 3 runs (18 atoms): from 14 s (3×3×3 k-mesh) to 20 s (36 k-points) on 4 vCPUs, summing to 50 s.", "r²SCAN+rVV10 single point, 17 runs: from 12 s (36 atoms, 4 k-points, cell with vacuum) to 9.2 min (108 atoms, 28 k-points, cell with vacuum) on 16 vCPUs (AMD EPYC), summing to 28 min.", "r²SCAN+rVV10 single point with band energies, 4 runs (cell with vacuum): from 63 s (54 atoms, 9 k-points, bands at 20 k-points) to 8.4 min (108 atoms, 6 k-points, bands at 17 k-points) on 16 vCPUs (AMD EPYC), summing to 14 min.", "r²SCAN+rVV10 single point with band energies, 2 runs (18 atoms, bands at 1 k-point): 16 s (16 k-points) and 19 s (36 k-points) on 4 vCPUs (AMD EPYC).", "HSE06 single point with band energies (18 atoms, 36 k-points, bands at 2 k-points): 33 s on 32 vCPUs (AMD EPYC).", "HSE06 single point, 2 runs (72 atoms, 2 k-points, cell with vacuum): 15 to 29 min each on 32 vCPUs.", "HSE06 single point, 2 runs (36 atoms, 4 k-points, cell with vacuum): 13 to 17 min each on 16 vCPUs (AMD EPYC).", "Together these used 48 vCPU-hours and 7 s of an H100.", "These runs were for 5 cuts of its faces together."]}}